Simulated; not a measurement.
{"formula": "GaAlAs2", "space_group": "I-42d", "property": "point defect", "of": {"defect": "Ga vacancy"}, "method": {"name": "HSE06 supercell at one k-point, with the atoms held where r²SCAN left them after a search in PBEsol, and corrected for its size", "program": "VASP 6.6.1, with our DFT code for the band gap and the permittivities, and pydefect 0.10.1 for the correction"}, "notes": ["At a charge of −1 or above, the vacancy's holes can bond the anions around it in many ways. So further starting structures brought those anions together, or moved one towards the empty site. The most promising new structures, if any, were also relaxed in r²SCAN, and count where it finds them clearly lower. A still lower one isn't ruled out.", "The remaining notes are on the crystal's structure and ground state.", "The gap in r²SCAN is typically 20 to 30% too narrow, by our tests."], "caution": "Some of these results are doubtful; see the notes after them.", "values": {"host_band_gap_eV": 2.08, "stable_charges": [3, 1, -1, -2, -3], "transition_levels": [{"charges": "+3/+1", "above_valence_band_eV": 0.45, "below_conduction_band_eV": 1.63}, {"charges": "+1/-1", "above_valence_band_eV": 0.64, "below_conduction_band_eV": 1.44}, {"charges": "-1/-2", "above_valence_band_eV": 0.81, "below_conduction_band_eV": 1.27}, {"charges": "-2/-3", "above_valence_band_eV": 1.25, "below_conduction_band_eV": 0.83}]}, "structure": {"cell": {"a": 5.672, "c": 11.349}, "sites": [["Ga", "4a", 0, 0, 0], ["Al", "4b", 0, 0, 0.5], ["As", "8d", 0.2501, 0.25, 0.125]], "relaxed_in": "r²SCAN", "starting_structure": "a calculated one from the Alexandria database"}, "ground_state": {"method": "r²SCAN", "program": "our DFT code", "energy_above_hull_meV_per_atom": 4, "magnetic_order": "none"}, "notes_on_the_results": {"notes": ["Charges from +3 to −3 were calculated, in a supercell of 48 atoms whose images lie 10.6 Å apart. There, at one mean-value k-point, away from Γ, VASP relaxed 39 defect structures with PBEsol, and then, with r²SCAN, the best at each charge that the defect held. A relaxation stops, often at its first step in the second functional, once it is predicted to gain under 4 meV more in the first or 8 meV in the second, and that gain is counted. One that runs out of steps may have up to 50 meV left. The size correction (after Kumagai and Oba) uses a static permittivity of 11.7.", "VASP then ran HSE06 on seven of the defect's structures and on the perfect cell, with the atoms held. Those are the states that were stable in r²SCAN or might become so, and the hybrid hasn't tested any other charge. The valence-band top is the perfect cell's highest level, moved by r²SCAN's step from its k-point to the true top, and the gap of 2.1 eV is HSE06's by our DFT code.", "As the Fermi level rises through the gap, the defect's charge goes from +3 to +1, then −1, then −2, then −3. (+3/+1) lies 0.45 eV above the valence-band top and 1.63 eV below the conduction-band bottom. It takes more than one electron at once (negative U), and there the charge +2 lies 0.10 eV higher. (+1/−1) lies 0.64 eV above the valence-band top and 1.44 eV below the conduction-band bottom. It takes more than one electron at once (negative U), and there the charge 0 lies 0.49 eV higher. (−1/−2) lies 0.81 eV above the valence-band top and 1.27 eV below the conduction-band bottom. (−2/−3) lies 1.25 eV above the valence-band top and 0.83 eV below the conduction-band bottom.", "Counting from the valence-band top, the study from r²SCAN's energies, in the same gap, has (+3/+1) at 0.35 eV; (+1/−1) unsettled at 0.44 eV; (−1/−2) at 0.79 eV; (−2/−3) at 1.22 eV. Not all of that study's levels are settled.", "At a charge of −3, its 4 nearest As (at first 2.46 Å away) move about 0.2 Å inwards. At a charge of −2, with one unpaired electron and 48% of the atoms' spin on one As, its 4 nearest As (at first 2.46 Å away) move by up to 0.2 Å inwards. At a charge of −1, with two unpaired electrons and 67% of the atoms' spin on three As, its 4 nearest As (at first 2.46 Å away) move about 0.1 Å inwards. At a charge of +1, one As atom nearby moves 2.3 Å, into the empty site, and then has 3 As at 2.50 Å. At a charge of +3, one As atom nearby moves 2.3 Å, into the empty site, and then has 3 As at 2.49 Å.", "Each charge's spin was chosen at a k-point that splits degenerate levels, and in PBEsol unless another came close there, so a higher one may be the true one. At a charge of +1 and +3 it has in effect become As on Ga's site beside a vacancy of As. No barrier to that change was calculated, so a plain vacancy may persist, with other levels. Only the nearest neighbours are listed, so longer bonds may be left out.", "Another form of this crystal is 1 meV per atom lower, so this one may be unstable to a distortion that this supercell can't hold."], "on_the_method": {"known_error": "This sort of defect wasn't checked systematically, but donors' levels deeper than 0.1 eV were 0.3 eV from measured ones on average, and anion vacancies' 0.5 eV."}}, "run_times": {"this_property": ["Our DFT code, r²SCAN single point (8 atoms, 75 k-points): 6 s on 4 vCPUs (AMD EPYC).", "Our DFT code, HSE06 single point with band energies (8 atoms, 75 k-points, bands at 3 k-points): 44 s on 16 vCPUs (AMD EPYC).", "Our DFT code, r²SCAN single point with band energies (8 atoms, 5×5×5 k-mesh, bands at 4 k-points): 7 s on 4 vCPUs (AMD EPYC).", "Our DFT code, r²SCAN DFPT Γ-point phonons, permittivity and Born charges with their ground state (8 atoms, 75 k-points, 7×7×7 k-mesh for the density and further k-points of its own for the field's response): 45 s on 16 vCPUs (AMD EPYC).", "pydefect, finite-size charge corrections, 48 runs: 2 to 3 s each on 4 vCPUs (AMD EPYC), summing to 1.9 min.", "Its runs, timed or not, include those on the perfect crystal, and the semilocal search for the defect's structures."]}}